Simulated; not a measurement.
{"formula": "CaMgSn", "space_group": "P-62m", "property": "Mössbauer parameters", "of": {"nucleus": "119Sn"}, "method": {"name": "r²SCAN", "program": "dft", "known_error": "In our tests its isomer shifts missed 27 measured ones by 0.12 mm/s on average, and its splittings were typically a quarter off, and too large for tin(II)."}, "notes": ["The parameters are for atoms at rest. Velocities are for the γ ray of 23.87 keV. The splitting has the sign of eQVzz, for the excited level's tabulated quadrupole moment Q of −132 mb (Stone, IAEA, INDC(NDS)-0833, 2021). A site's number counts its element's sites in the structure's order.", "The isomer shift is against CaSnO₃ or SnO₂, from the density at the nucleus by a straight line that is fitted to the measured shifts of 27 sites. How well it ranks similar crystals hasn't been tested.", "Spin–orbit coupling is left out, which can move the gradients at and beside Sn. In our tests it moved some heavy elements' by next to nothing, and Bi's in Bi₂Se₃ by over half."], "caution": "The crystal's structure or ground state is in some doubt; see the notes after the results.", "structure": {"cell": {"a": 7.677, "c": 4.716}, "sites": [["Ca", "3f", 0.4271, 0, 0], ["Mg", "3g", 0.7511, 0, 0.5], ["Sn", "1a", 0, 0, 0], ["Sn", "2d", "1/3", "2/3", 0.5]], "relaxed_in": "r²SCAN", "starting_structure": "a calculated one from the Open Quantum Materials Database"}, "values": {"sites": {"Sn1": {"isomer_shift_mm_per_s": 1.8, "quadrupole_splitting_mm_per_s": -0.4, "Vzz_1e21_V_per_m2": 4.79, "asymmetry": 0, "Vzz_axis": "along c"}, "Sn2": {"isomer_shift_mm_per_s": 1.78, "quadrupole_splitting_mm_per_s": 0.91, "Vzz_1e21_V_per_m2": -10.9, "asymmetry": 0, "Vzz_axis": "along c"}}, "mean_isomer_shift_mm_per_s": 1.79}, "ground_state": {"method": "r²SCAN", "program": "dft", "energy_above_hull_meV_per_atom": 0, "magnetic_order": "none"}, "notes_on_the_results": {"notes": ["By Löwdin's projections, Sn1's valence shell holds 1.61 s and 4.19 p electrons, of which the p orbital along the axis of Vzz holds 1.41 electrons, and the two across it 1.39 each on average; Sn2's valence shell holds 1.51 s and 3.98 p electrons, of which the p orbital along the axis of Vzz holds 1.37 electrons, and the two across it 1.30 each on average. These counts move charge from anions to cations, so they compare only between sites with like neighbours, and to about 0.03 electron. In our tests an imbalance of under 0.2 electron followed the gradient poorly. In a few test crystals an s electron was worth about +3.6 mm/s of shift, and a p electron −0.4.", "The remaining notes are on the crystal's structure and ground state.", "The ground state's bands, in r²SCAN, touch or overlap only slightly, and that functional can close a real gap."]}, "run_times": {"this_property": ["r²SCAN single point with electric field gradients (9 atoms, 2,057 k-points): 27 s on 16 vCPUs (AMD EPYC).", "r²SCAN single point with electric field gradients (9 atoms, 1,134 k-points): 50 s on 4 vCPUs (AMD EPYC).", "r²SCAN single point (9 atoms, 539 k-points): 36 s on 4 vCPUs (AMD EPYC).", "Together these used 13 vCPU-minutes."]}}